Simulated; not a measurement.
{"molecule": "Cr(CO)5(PF3)", "what": "How pentacarbonyl(trifluorophosphine)chromium ionises, takes up an electron and breaks into ions, in the gas", "formula": "C5CrF3O5P", "ligands": {"CO": "carbonyl", "PF3": "trifluorophosphine"}, "about": "Each species is calculated as one molecule in vacuum, in its lowest form found. Molecules are chosen to fill series, and some have never been made.", "series": ["The ions of Cr(CO)5L (L neutral), in the gas", "The ions of Cr(CO)ₙ(PF3), in the gas", "Ions by the loss of CO from Cr(CO)5L (L neutral), in the gas", "Ions by the loss of L from Cr(CO)5L (L neutral), in the gas", "Ions by the loss of PF3 from Cr(CO)ₙ(PF3), in the gas"], "method": {"program": "PySCF 2.15.1, with density fitting. Our own code converges most of its orbitals, by direct minimisation, moves the atoms, and does some of its sums in a faster order.", "structures": "Relaxed in ωB97X-D3(BJ) and def2-TZVP (def2-SVP on C and H past 12 atoms), with core potentials beyond Kr, and with diffuse s and p functions for an anion. Differences of its forces gave the harmonic vibrations. Hirshfeld's charges and spins rest on spherical, spin-restricted Hartree–Fock atoms in their ground configurations, with fractional fillings.", "search": "A neutral's shapes, conformers and spins were searched with the learned potential OrbMol-v2, and then with DFT. Each ion was relaxed in its likely spins, first in def2-SVP, from the neutral's structure, from forms that the potential proposed and, with up to 8 atoms, from stretched and bent ones. It's the lowest form that any start reached, even if its bonds changed. Other isomers weren't searched for, and may lie lower. A second search for Cr(CO)5(PF3)⁻ started with a neutral ligand pulled off.", "energies": "Differences of single points on those structures, with all electrons and scalar relativity (X2C), in x2c-TZVPPall with diffuse s, p and d functions (on H, x2c-TZVPall with a diffuse s). Each electronic state is the lowest found in ωB97X-D3(BJ), and the other methods start from it. Open shells are unrestricted, and so is a singlet where that was found to lower it. The main method is ωB97M-V, whose VV10 term is added after convergence, and B2GP-PLYP is a double hybrid. Each species has the spin that is lowest in ωB97M-V, unless all three other functionals put another lower. PBE0, and r²SCAN more so, tend to spread a hole or an extra electron too widely, which makes such ions too stable. An anion counts only if it holds its electron, in ωB97M-V and at its own structure, since the energy of one that doesn't depends on the basis.", "shared_terms": "Every method's value includes the same spin–orbit shift, from two-component X2C with Boettger's screening, in a split-valence basis, with 30% exact and 70% non-collinear Slater exchange, whose spin part is scaled where a transition metal's spin would otherwise change. In tests that scaling itself lowered a state by up to 0.14 eV (2% of an ionisation energy), and which states had it isn't recorded. The shift can also miss much of a degenerate level's lowering, which matters most in small radicals of heavy metals. Adiabatic values and thresholds are for 0 K, with the same unscaled zero-point energies. Vertical ones have none. An affinity is positive where the anion lies below the neutral.", "neutrals_whose_search_was_refined_in_PBE0-D3(BJ)_in_dft": ["Cr(CO)5(PF3)", "Cr(CO)4(PF3)", "CO", "Cr(CO)5", "PF3"]}, "checks_against_measurements": ["On 24 measured vertical ionisation energies of transition metals' compounds (d⁰ and d¹⁰ halides and oxides, metallocenes and two carbonyls), ωB97M-V is off by a mean of 0.22 eV (2.3%), which passes the limit of 5% that was set beforehand, as do its trends. It had no case like this one, so this counts as unchecked.", "On 23 measured adiabatic ionisation energies of transition metals' compounds (small oxides, carbonyls, Cp compounds and three monofluorides), ωB97M-V is off by a mean of 0.22 eV (2.9%), which passes the limit of 5% that was set beforehand, as do its trends. It had no case like this one, so this counts as unchecked.", "On 36 measured adiabatic electron affinities of transition metals' compounds (mostly oxides and carbonyls, with only two halides), ωB97M-V is off by a mean of 0.20 eV (9.8%), which passes the limit of 12% that was set beforehand, as do its trends. It had no case like this one, so this counts as unchecked.", "On 14 measured vertical detachment energies (two thirds of them of metal halides' closed-shell anions), ωB97M-V is off by a mean of 0.13 eV (2.7%), but that is too few to judge. It gave no value for 1 more. Its mean signed error is -2.0%, and its largest is 0.22 eV. Its differences between related molecules are 17% off, and 5 of the 5 that are clearly not zero have the right sign. The other methods' mean errors are PBE0-D3(BJ) 11.1% on 14, r²SCAN-D4 15.0% on 14, B2GP-PLYP-D3(BJ) 5.4% on 14, CCSD(T) 1.2% on 14.", "On 16 measured thresholds of dissociative ionisation (of halomethanes, three hydrides and three carbonyls), ωB97M-V is off by a mean of 0.25 eV (2.1%), which passes the limit of 3% that was set beforehand, as do its trends. It had no case like this one, so this counts as unchecked.", "Vertical affinities and the other thresholds have no check of their own."], "check_of_the_search": "120 of these molecules, of up to 25 atoms, were drawn at random and calculated again from other starts, with twice the search. Of 63 main-group ones, 59 kept their ionisation energies and adiabatic affinity within 0.05 eV (about 0.5% of an ionisation energy), and in 1 a value changed by over 0.2 eV or only one search found the ion. Of 57 with a transition metal, 54 kept their ionisation energies and adiabatic affinity within 0.05 eV (about 0.5% of an ionisation energy), and in none a value changed by over 0.2 eV or only one search found the ion.", "check_in_a_second_code": "Psi4 1.11 repeated ωB97M-V's single points for 56 small molecules drawn at random, from its own first guess and with no search for the electronic state. Of 99 adiabatic ionisation energies and affinities, 88 agree within 0.02 eV (about 0.2% of an ionisation energy, or 1% of an affinity), and 9 differ by over 0.1 eV. In 8 of those Psi4's total energies are the higher, as they would be if it stopped in a higher state. The median difference is 0.3 meV. ", "doubts": ["Some of these results are doubtful; see the notes after them."], "ionisation": {"vertical_ionisation_energy": {"eV": {"ωB97M-V": 8.43, "PBE0-D3(BJ)": 8.71, "r²SCAN-D4": 8.89, "B2GP-PLYP-D3(BJ)": 9.49}, "agreement": "They agree on its sign, and span 1.06 eV (13% of ωB97M-V's).", "of_which_eV": {"spin–orbit": 0.0}}, "adiabatic_ionisation_energy": {"eV": {"ωB97M-V": 7.86, "PBE0-D3(BJ)": 8.29, "r²SCAN-D4": 8.56, "B2GP-PLYP-D3(BJ)": 9.27}, "agreement": "They agree on its sign, and span 1.41 eV (18% of ωB97M-V's).", "of_which_eV": {"zero-point": -0.05, "spin–orbit": 0.0}}, "the_ion's_relaxation_from_the_neutral's_structure_in_ωB97M-V_eV": -0.52, "the_orbital_that_is_emptied_in_ωB97M-V": {"percent_on": {"Cr 3d": 68, "O 2p": 19, "C 2p": 11}, "rms_radius_Å": 1.7, "without_that_electron_it_is_a": "doublet"}}, "attachment": {"adiabatic_electron_affinity": {"eV": {"ωB97M-V": 0.47, "PBE0-D3(BJ)": 0.71, "r²SCAN-D4": 0.92, "B2GP-PLYP-D3(BJ)": 0.6}, "agreement": "They agree on its sign, and span 0.45 eV (96% of ωB97M-V's).", "of_which_eV": {"zero-point": 0.07, "spin–orbit": 0.0}}, "anion's_vertical_detachment_energy": {"eV": {"ωB97M-V": 3.15, "PBE0-D3(BJ)": 3.4, "r²SCAN-D4": 3.38, "B2GP-PLYP-D3(BJ)": 3.34}, "agreement": "They agree on its sign, and span 0.25 eV (8% of ωB97M-V's).", "of_which_eV": {"spin–orbit": 0.0}}, "the_extra_electron's_orbital_in_the_relaxed_anion_in_ωB97M-V": {"percent_on": {"P 3p": 51, "F 2p": 20, "Cr 3d": 10, "P 3s": 7, "beyond the free atoms' filled and partly filled shells": 4}, "rms_radius_Å": 1.9, "without_that_electron_it_is_a": "singlet"}, "notes": ["At the neutral's structure, Cr(CO)5(PF3)⁻ isn't bound in these calculations, so no vertical affinity is given."]}, "breaking": {"a_threshold_is": "The least energy that an electron has to bring, for two parts at rest in their lowest forms. An ion can appear later than that, since no barrier or rate of breaking is calculated, and attachment happens only at the molecule's resonances, which aren't calculated either. A negative threshold means that the step gives out energy. To break a bond into neutrals or an ion pair, an electron usually has to excite the molecule first, which can take several eV more than the energy given. Only the breaks that are listed were calculated, and another, such as one within a ligand or the loss of H2 or HX, may need less.", "breaks": [{"parts": [{"species": "Cr(CO)4(PF3)", "name": "tetracarbonyl(trifluorophosphine)chromium", "spins": {"Cr(CO)4(PF3)": "singlet", "Cr(CO)4(PF3)⁺": "doublet", "Cr(CO)4(PF3)⁻": "doublet"}, "in_ωB97M-V_eV": {"adiabatic ionisation energy": 7.55, "adiabatic electron affinity": 2.15}}, {"species": "CO", "name": "carbon monoxide", "spins": {"CO": "singlet", "CO⁺": "doublet"}, "in_ωB97M-V_eV": {"adiabatic ionisation energy": 14.21}, "notes": ["No form of CO⁻ was found that holds its electron and lies less than 1 eV above CO, in ωB97X-D3(BJ) and without zero-point energy."]}], "thresholds": [{"bond dissociation energy at 0 K": "Cr(CO)5(PF3) → Cr(CO)4(PF3) + CO", "eV": {"ωB97M-V": 1.7, "PBE0-D3(BJ)": 1.95, "r²SCAN-D4": 2.0, "B2GP-PLYP-D3(BJ)": 2.13}, "agreement": "They agree on its sign, and span 0.43 eV (25% of ωB97M-V's).", "of_which_eV": {"zero-point": -0.11, "spin–orbit": 0.0}}, {"dissociative ionisation": "e⁻ + Cr(CO)5(PF3) → Cr(CO)4(PF3)⁺ + CO + 2 e⁻", "eV": {"ωB97M-V": 9.26, "PBE0-D3(BJ)": 9.93, "r²SCAN-D4": 10.31, "B2GP-PLYP-D3(BJ)": 11.02}, "agreement": "They agree on its sign, and span 1.76 eV (19% of ωB97M-V's).", "of_which_eV": {"zero-point": -0.15, "spin–orbit": 0.0}, "dissociation_energy_of_Cr(CO)5(PF3)⁺_into_these_in_ωB97M-V_eV": 1.4}, {"dissociative ionisation": "e⁻ + Cr(CO)5(PF3) → Cr(CO)4(PF3) + CO⁺ + 2 e⁻", "eV": {"ωB97M-V": 15.92, "PBE0-D3(BJ)": 15.93, "r²SCAN-D4": 15.84, "B2GP-PLYP-D3(BJ)": 16.15}, "agreement": "They agree on its sign, and span 0.31 eV (2% of ωB97M-V's).", "of_which_eV": {"zero-point": -0.11, "spin–orbit": 0.0}, "dissociation_energy_of_Cr(CO)5(PF3)⁺_into_these_in_ωB97M-V_eV": 8.06}, {"dissociative attachment": "e⁻ + Cr(CO)5(PF3) → Cr(CO)4(PF3)⁻ + CO", "eV": {"ωB97M-V": -0.45, "PBE0-D3(BJ)": -0.46, "r²SCAN-D4": -0.57, "B2GP-PLYP-D3(BJ)": -0.24}, "agreement": "They agree on its sign, and span 0.33 eV (73% of ωB97M-V's).", "of_which_eV": {"zero-point": -0.15, "spin–orbit": 0.0}, "dissociation_energy_of_Cr(CO)5(PF3)⁻_into_these_in_ωB97M-V_eV": 0.02}, {"ion pair": "e⁻ + Cr(CO)5(PF3) → Cr(CO)4(PF3)⁻ + CO⁺ + e⁻", "eV": {"ωB97M-V": 13.76, "PBE0-D3(BJ)": 13.52, "r²SCAN-D4": 13.27, "B2GP-PLYP-D3(BJ)": 13.79}, "agreement": "They agree on its sign, and span 0.52 eV (4% of ωB97M-V's).", "of_which_eV": {"zero-point": -0.14, "spin–orbit": 0.0}}]}, {"parts": [{"species": "Cr(CO)5", "name": "pentacarbonylchromium", "spins": {"Cr(CO)5": "singlet", "Cr(CO)5⁺": "doublet", "Cr(CO)5⁻": "doublet"}, "in_ωB97M-V_eV": {"adiabatic ionisation energy": 7.45, "adiabatic electron affinity": 1.89}}, {"species": "PF3", "name": "phosphorus trifluoride", "spins": {"PF3": "singlet", "PF3⁺": "doublet", "PF3⁻": "doublet"}, "in_ωB97M-V_eV": {"adiabatic ionisation energy": 11.4, "adiabatic electron affinity": -0.36}}], "thresholds": [{"bond dissociation energy at 0 K": "Cr(CO)5(PF3) → Cr(CO)5 + PF3", "eV": {"ωB97M-V": 1.65, "PBE0-D3(BJ)": 1.8, "r²SCAN-D4": 1.8, "B2GP-PLYP-D3(BJ)": 2.07}, "agreement": "They agree on its sign, and span 0.42 eV (25% of ωB97M-V's).", "of_which_eV": {"zero-point": -0.09, "spin–orbit": 0.0}}, {"dissociative ionisation": "e⁻ + Cr(CO)5(PF3) → Cr(CO)5⁺ + PF3 + 2 e⁻", "eV": {"ωB97M-V": 9.1, "PBE0-D3(BJ)": 9.77, "r²SCAN-D4": 10.17, "B2GP-PLYP-D3(BJ)": 10.93}, "agreement": "They agree on its sign, and span 1.83 eV (20% of ωB97M-V's).", "of_which_eV": {"zero-point": -0.14, "spin–orbit": 0.0}, "dissociation_energy_of_Cr(CO)5(PF3)⁺_into_these_in_ωB97M-V_eV": 1.25}, {"dissociative ionisation": "e⁻ + Cr(CO)5(PF3) → Cr(CO)5 + PF3⁺ + 2 e⁻", "eV": {"ωB97M-V": 13.05, "PBE0-D3(BJ)": 12.98, "r²SCAN-D4": 12.82, "B2GP-PLYP-D3(BJ)": 13.32}, "agreement": "They agree on its sign, and span 0.50 eV (4% of ωB97M-V's).", "of_which_eV": {"zero-point": -0.06, "spin–orbit": 0.0}, "dissociation_energy_of_Cr(CO)5(PF3)⁺_into_these_in_ωB97M-V_eV": 5.2}, {"dissociative attachment": "e⁻ + Cr(CO)5(PF3) → Cr(CO)5⁻ + PF3", "eV": {"ωB97M-V": -0.23, "PBE0-D3(BJ)": -0.42, "r²SCAN-D4": -0.62, "B2GP-PLYP-D3(BJ)": 0.27}, "agreement": "They disagree on its sign, and span 0.89 eV (387% of ωB97M-V's).", "of_which_eV": {"zero-point": -0.11, "spin–orbit": 0.0}, "dissociation_energy_of_Cr(CO)5(PF3)⁻_into_these_in_ωB97M-V_eV": 0.24}, {"dissociative attachment": "e⁻ + Cr(CO)5(PF3) → Cr(CO)5 + PF3⁻", "eV": {"ωB97M-V": 2.02, "PBE0-D3(BJ)": 2.01, "r²SCAN-D4": 1.96, "B2GP-PLYP-D3(BJ)": 2.41}, "agreement": "They agree on its sign, and span 0.45 eV (22% of ωB97M-V's).", "of_which_eV": {"zero-point": -0.17, "spin–orbit": 0.0}, "dissociation_energy_of_Cr(CO)5(PF3)⁻_into_these_in_ωB97M-V_eV": 2.49}, {"ion pair": "e⁻ + Cr(CO)5(PF3) → Cr(CO)5⁺ + PF3⁻ + e⁻", "eV": {"ωB97M-V": 9.47, "PBE0-D3(BJ)": 9.98, "r²SCAN-D4": 10.34, "B2GP-PLYP-D3(BJ)": 11.27}, "agreement": "They agree on its sign, and span 1.80 eV (19% of ωB97M-V's).", "of_which_eV": {"zero-point": -0.22, "spin–orbit": 0.0}}]}], "notes": ["In ωB97M-V the lowest dissociative ionisation here is e⁻ + Cr(CO)5(PF3) → Cr(CO)5⁺ + PF3 + 2 e⁻, at 9.10 eV. It's the lowest in the other methods too.", "In ωB97M-V the lowest dissociative attachment here is e⁻ + Cr(CO)5(PF3) → Cr(CO)4(PF3)⁻ + CO, at -0.45 eV. Another is lower in r²SCAN-D4."]}, "structures": [{"species": "Cr(CO)5(PF3)", "spin": "singlet", "in_ωB97X-D3(BJ)": {"parts": [{"part": "Cr", "count": 1, "Hirshfeld_charge_e": 0.14}, {"part": "CO", "count": 5, "distances_Å": {"Cr–C": 1.902}, "Hirshfeld_charge_e": -0.04}, {"part": "PF3", "count": 1, "distances_Å": {"Cr–P": 2.191}, "Hirshfeld_charge_e": 0.02}], "angles_degrees": {"C–Cr–C": [90, 180], "C–Cr–P": [89, 90, 91, 179]}, "zero_point_energy_eV": 1.48, "atoms_Å": "Cr 0.000 0.000 0.000; C -0.822 0.081 -1.713; O -1.315 0.129 -2.741; C 1.714 0.127 -0.819; O 2.738 0.205 -1.313; C -0.078 1.898 0.131; O -0.124 3.035 0.206; C 0.820 -0.082 1.719; O 1.309 -0.132 2.748; C 0.081 -1.899 -0.123; O 0.130 -3.036 -0.193; F -3.027 1.006 0.638; P -1.994 -0.142 0.896; F -2.918 -1.346 0.513; F -2.161 -0.232 2.450"}}, {"species": "Cr(CO)5(PF3)⁺", "spin": "doublet", "⟨S²⟩_in_ωB97M-V": 0.76, "starts_relaxed": {"by the learned potential": 36, "by DFT": 2}, "in_ωB97X-D3(BJ)": {"parts": [{"part": "Cr", "count": 1, "Hirshfeld_charge_e": 0.24, "Hirshfeld_spin": 0.85}, {"part": "CO", "count": 5, "distances_Å": {"Cr–C": 1.984}, "Hirshfeld_charge_e": 0.1, "Hirshfeld_spin": 0.03}, {"part": "PF3", "count": 1, "distances_Å": {"Cr–P": 2.301}, "Hirshfeld_charge_e": 0.21, "Hirshfeld_spin": 0.02}], "angles_degrees": {"C–Cr–C": [86, 87, 93, 94, 179], "C–Cr–P": [87, 88, 92, 178]}, "zero_point_energy_eV": 1.428, "atoms_Å": "Cr 0.000 0.000 0.000; C -0.173 0.776 -1.817; O -0.260 1.219 -2.850; C -1.282 1.287 0.810; O -1.999 2.019 1.279; C 0.191 -0.779 1.813; O 0.287 -1.224 2.845; C -1.390 -1.382 -0.311; O -2.173 -2.176 -0.479; C 1.403 1.368 0.315; O 2.191 2.156 0.487; F 2.036 -1.242 -2.321; P 1.520 -1.482 -0.886; F 1.119 -2.970 -0.981; F 2.850 -1.583 -0.107"}}, {"species": "Cr(CO)5(PF3)⁻", "spin": "doublet", "⟨S²⟩_in_ωB97M-V": 0.75, "starts_relaxed": {"by the learned potential": 20, "by DFT": 4}, "in_ωB97X-D3(BJ)": {"parts": [{"part": "Cr", "count": 1, "Hirshfeld_charge_e": 0.13, "Hirshfeld_spin": 0.1}, {"part": "CO", "count": 4, "distances_Å": {"Cr–C": 1.887}, "Hirshfeld_charge_e": -0.12, "Hirshfeld_spin": 0.01}, {"part": "CO", "count": 1, "distances_Å": {"Cr–C": 1.849}, "Hirshfeld_charge_e": -0.19, "Hirshfeld_spin": 0.0}, {"part": "PF3", "count": 1, "distances_Å": {"Cr–P": 2.362}, "Hirshfeld_charge_e": -0.47, "Hirshfeld_spin": 0.85}], "angles_degrees": {"C–Cr–C": [90, 92, 175], "C–Cr–P": [86, 89, 178]}, "zero_point_energy_eV": 1.409, "atoms_Å": "Cr 0.000 0.000 0.000; C 0.500 1.547 0.958; O 0.798 2.492 1.538; C -0.373 -1.617 -0.900; O -0.616 -2.597 -1.449; C -1.528 0.808 -0.656; O -2.480 1.320 -1.070; C 1.028 0.579 -1.473; O 1.647 0.935 -2.372; C -0.901 -0.647 1.528; O -1.465 -1.039 2.450; F 3.251 0.052 0.682; P 1.999 -0.961 0.813; F 2.617 -1.806 -0.538; F 1.965 -0.609 2.485"}}], "notes_on_the_results": {"doubts": ["ωB97M-V lies 0.68 eV outside the other functionals' range for e⁻ + Cr(CO)5(PF3) → Cr(CO)4(PF3)⁺ + CO + 2 e⁻ (and over 0.3 eV for the adiabatic ionisation energy and 2 more thresholds), so the main value is unsure. In smaller compounds of transition metals where it did so, CCSD(T) usually lay towards the others.", "The double hybrid lies 0.93 eV outside the other functionals' range for e⁻ + Cr(CO)5(PF3) → Cr(CO)5⁺ + PF3⁻ + e⁻ (and over 0.6 eV for the vertical ionisation energy, the adiabatic ionisation energy and 2 more thresholds). Either side may be wrong, as where one determinant describes a species badly.", "The methods disagree on the spin of Cr(CO)4(PF3)⁺: the quartet is lower in ωB97M-V, by up to 0.02 eV. The relaxed Cr(CO)4(PF3)⁺ is taken as the doublet in every method.", "In the reference determinant of B2GP-PLYP-D3(BJ), Cr(CO)4(PF3)⁻ is a mixture of spins (⟨S²⟩ is 0.94, against 0.75 for a pure doublet), which makes B2GP-PLYP-D3(BJ) less sure.", "The methods disagree on the spin of Cr(CO)5⁺: the quartet is lower in ωB97M-V, by up to 0.03 eV. The relaxed Cr(CO)5⁺ is taken as the doublet in every method.", "In the reference determinant of B2GP-PLYP-D3(BJ), Cr(CO)5⁻ is a mixture of spins (⟨S²⟩ is 1.06, against 0.75 for a pure doublet), which makes B2GP-PLYP-D3(BJ) less sure."]}, "run_times": ["ωB97X-D3(BJ) relaxations of a neutral species, with its vibrations, and its single points in four functionals and with spin–orbit coupling, and its ions at that structure, its Hartree–Fock orbitals and its dipole in small fields, in PySCF, 2 runs (13 to 15 atoms): 1,355 to 1,471 s each on 16 vCPUs (AMD EPYC).", "search over the ions' shapes, conformers and spins, with the learned potential OrbMol-v2, 4 runs (4 to 15 atoms): 19 to 126 s each on 4 vCPUs (AMD EPYC).", "ωB97X-D3(BJ) relaxations of a cation, with its vibrations, and its single points in four functionals and with spin–orbit coupling, in PySCF, 2 runs (13 to 15 atoms): 2,078 to 2,905 s each on 16 vCPUs (AMD EPYC).", "ωB97X-D3(BJ) relaxations of an anion, with its vibrations, and its single points in four functionals and with spin–orbit coupling, in PySCF, 2 runs (13 to 15 atoms): 2,962 to 5,164 s each on 16 vCPUs (AMD EPYC).", "ωB97X-D3(BJ) relaxations of an anion, in PySCF (15 atoms): 1,571 s on 32 vCPUs (Intel Xeon).", "ωB97X-D3(BJ) relaxations of a neutral species, with its vibrations, and its single points in four functionals and with spin–orbit coupling, and its ions at that structure, its Hartree–Fock orbitals and its dipole in small fields, in PySCF, 2 runs (2 to 4 atoms): 21 to 63 s each on 4 vCPUs (AMD EPYC).", "ωB97X-D3(BJ) relaxations of a cation, with its vibrations, and its single points in four functionals and with spin–orbit coupling, in PySCF, 2 runs (2 to 4 atoms): 26 to 135 s each on 4 vCPUs (AMD EPYC).", "ωB97X-D3(BJ) relaxations of an anion, in PySCF (2 atoms): 14 s on 4 vCPUs (AMD EPYC).", "ωB97X-D3(BJ) relaxations of a neutral species, with its vibrations, and its single points in four functionals and with spin–orbit coupling, and its ions at that structure, its Hartree–Fock orbitals and its dipole in small fields, in PySCF (11 atoms): 2,384 s on 8 vCPUs (AMD EPYC).", "ωB97X-D3(BJ) relaxations of a cation, with its vibrations, and its single points in four functionals and with spin–orbit coupling, in PySCF (11 atoms): 3,759 s on 8 vCPUs (Intel Xeon).", "ωB97X-D3(BJ) relaxations of an anion, with its vibrations, and its single points in four functionals and with spin–orbit coupling, in PySCF (11 atoms): 4,161 s on 8 vCPUs (AMD EPYC).", "ωB97X-D3(BJ) relaxations of an anion, with its vibrations, and its single points in four functionals and with spin–orbit coupling, in PySCF (4 atoms): 226 s on 4 vCPUs (AMD EPYC)."]}